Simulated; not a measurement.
{"material": "amorphous Hf₀.₈Al₀.₂O₁.₉ on GaN", "family": "amorphous insulators on GaN and silicon carbide", "design": {"channel": "GaN", "host": "Hf", "guest": "Al", "share": 0.2, "nitrogen": 0}, "what": "one cell of amorphous Hf₀.₈Al₀.₂O₁.₉", "formula": "Al8Hf32O76", "method": "Quenched from the melt with the learned potential PET-MAD, which also gave the vibrations, and relaxed with its cell in r²SCAN (our DFT code). The gap with vibrations is from one snapshot, so its difference from the gap at rest is noisy. A gap is at Γ. It passes over one filled level for every 20 anions, and up to as many empty ones that are spread over fewer than ten atoms. The optical permittivity is from r²SCAN in VASP.", "check_against_measurements": {"summary": "Barriers for holes were compared with 18 photoemission values from three groups, mostly of simple oxides on GaN. A change of insulator within one group's values was 0.63 eV off, against 1.03 eV for predicting no change, but among the metal oxides alone it was hardly better than predicting no change. Barriers for electrons failed the same check (1.6 eV off, no better than no change), and oxynitrides, the interface's own dipole and the other properties are unchecked.", "properties": {"barrier for holes": {"bar": "missed, with an error in a change of 0.63 eV, where 0.5 was allowed and predicting no change gives 1.03", "least_change_taken_as_resolved": "0.65 eV"}}, "failed": {"barrier for electrons": "an error in a change of 1.63 eV, against a bar of 0.50 and 1.60 for predicting no change"}}, "known_limit": "Against 12 measured cases on GaN and SiC, ten of this method's conduction edges were within about 0.8 eV, as often high as low. MgO's was about 3 eV too low, and that of an oxide of Al and Ti 1.5 eV too high. So a change in the barrier for electrons between insulators was no better than predicting none.", "caveats": ["By our own rule, a cell is partly crystallised if its cations' strongest Bragg peak is over half a perfect crystal's. Glassy ones have 0.15 to 0.4 of it, and some lie between.", "The hybrid's gaps of these glasses can miss those of real films by about 2 eV either way. Silica's is 9.9 eV against a measured 8.9 (Afanas'ev and Stesmans, 2000), and MgO's barriers on GaN are 2.3 eV for holes and 0.1 for electrons, against a measured 1.2 and 2.8 (Supardan and colleagues, 2019)."], "quench_ps": 13.8, "partly_crystallised": false, "density_g_cm3": 7.54, "optical_permittivity_zz": 3.611, "gap_ev": {"r2scan": 4.826, "hse06": 5.817, "dielectric_dependent_pbe0": 6.848, "dielectric_dependent_pbe0_with_vibrations": 6.465}, "cations": {"Al": {"anions_around": 4.625, "median_bond_angstrom": 1.8}, "Hf": {"anions_around": 6.469, "median_bond_angstrom": 2.113}}, "largest_force_left_ev_angstrom": 0.035, "structure_from_learned_potential": {"lattice_angstrom": [[11.66, 0.0, 0.0], [0.0, 11.66, 0.0], [0.0, 0.0, 11.66]], "sites_fractional": [["Al", 0.4413, 0.9368, 0.2351], ["O", 0.5618, 0.1769, 0.6563], ["O", 0.7979, 0.3298, 0.3115], ["O", 0.8652, 0.4369, 0.0209], ["O", 0.0263, 0.8286, 0.8804], ["O", 0.3612, 0.2052, 0.3832], ["Hf", 0.5307, 0.521, 0.4621], ["Al", 0.6548, 0.3755, 0.2734], ["O", 0.9862, 0.5608, 0.2591], ["Hf", 0.2617, 0.8172, 0.3668], ["O", 0.2776, 0.7164, 0.0012], ["O", 0.7909, 0.087, 0.3184], ["Hf", 0.2187, 0.8764, 0.6409], ["Hf", 0.7134, 0.1234, 0.1739], ["O", 0.249, 0.4913, 0.1857], ["O", 0.2927, 0.385, 0.9592], ["O", 0.7516, 0.2988, 0.5947], ["Hf", 0.5254, 0.1819, 0.826], ["O", 0.6779, 0.0451, 0.785], ["O", 0.1457, 0.1448, 0.793], ["Hf", 0.5796, 0.5244, 0.7814], ["Al", 0.9329, 0.2999, 0.0325], ["O", 0.5514, 0.0368, 0.2401], ["O", 0.5539, 0.3516, 0.8523], ["Al", 0.2519, 0.1779, 0.6895], ["Hf", 0.6329, 0.8459, 0.7978], ["O", 0.177, 0.1666, 0.5371], ["O", 0.6672, 0.4064, 0.1194], ["O", 0.1268, 0.3828, 0.3655], ["O", 0.0257, 0.3368, 0.1541], ["O", 0.3037, 0.9744, 0.2994], ["O", 0.9468, 0.0752, 0.8667], ["O", 0.8056, 0.855, 0.2597], ["O", 0.9902, 0.4059, 0.6988], ["Hf", 0.0944, 0.9891, 0.857], ["Hf", 0.5119, 0.8472, 0.4866], ["O", 0.4721, 0.0224, 0.4649], ["O", 0.6857, 0.8991, 0.4715], ["O", 0.5977, 0.5182, 0.297], ["Hf", 0.9297, 0.5931, 0.0715], ["Hf", 0.5213, 0.1654, 0.3607], ["O", 0.0696, 0.9612, 0.6729], ["Hf", 0.7055, 0.3692, 0.9489], ["O", 0.535, 0.4301, 0.6206], ["O", 0.9614, 0.7592, 0.1387], ["O", 0.4159, 0.8811, 0.0991], ["Hf", 0.8261, 0.4488, 0.6362], ["Al", 0.3037, 0.6257, 0.1245], ["O", 0.1159, 0.7159, 0.3925], ["O", 0.143, 0.7254, 0.6866], ["Al", 0.8051, 0.9472, 0.3812], ["Hf", 0.9548, 0.7514, 0.3172], ["Hf", 0.0678, 0.5687, 0.6765], ["Hf", 0.6685, 0.0374, 0.6035], ["O", 0.4513, 0.8183, 0.3288], ["Hf", 0.8305, 0.2192, 0.4547], ["O", 0.1969, 0.0013, 0.9902], ["O", 0.7397, 0.9887, 0.0723], ["Hf", 0.8869, 0.7494, 0.813], ["Hf", 0.749, 0.7059, 0.5618], ["Hf", 0.783, 0.078, 0.9237], ["O", 0.6268, 0.5374, 0.9523], ["Hf", 0.998, 0.2438, 0.7923], ["O", 0.9792, 0.1987, 0.6251], ["O", 0.9933, 0.183, 0.4099], ["O", 0.3068, 0.0353, 0.6401], ["O", 0.5572, 0.9061, 0.6539], ["O", 0.9251, 0.3859, 0.4817], ["O", 0.5698, 0.344, 0.4222], ["O", 0.2697, 0.6914, 0.2537], ["O", 0.4385, 0.0578, 0.9009], ["O", 0.833, 0.6867, 0.9629], ["O", 0.7762, 0.8785, 0.9014], ["O", 0.4914, 0.8165, 0.8967], ["O", 0.0011, 0.6211, 0.839], ["O", 0.2032, 0.3314, 0.6725], ["Hf", 0.3154, 0.4104, 0.7957], ["O", 0.4154, 0.5444, 0.789], ["O", 0.1334, 0.512, 0.5296], ["Hf", 0.9657, 0.4, 0.3032], ["Hf", 0.7884, 0.8138, 0.0909], ["O", 0.1918, 0.538, 0.796], ["O", 0.8899, 0.6262, 0.6556], ["O", 0.845, 0.1871, 0.0837], ["O", 0.7833, 0.6284, 0.165], ["O", 0.5974, 0.2421, 0.2273], ["O", 0.6269, 0.7579, 0.0851], ["O", 0.7892, 0.8326, 0.6833], ["O", 0.058, 0.3118, 0.9434], ["O", 0.9525, 0.9137, 0.413], ["O", 0.4539, 0.6269, 0.1033], ["O", 0.8448, 0.6974, 0.4282], ["O", 0.1029, 0.5679, 0.0238], ["O", 0.5723, 0.6884, 0.508], ["Hf", 0.3444, 0.933, 0.9472], ["Hf", 0.0189, 0.0437, 0.5221], ["O", 0.3386, 0.8099, 0.5244], ["O", 0.3631, 0.538, 0.4266], ["O", 0.835, 0.055, 0.5418], ["O", 0.7457, 0.4489, 0.7844], ["Hf", 0.0879, 0.3251, 0.5353], ["O", 0.7139, 0.5341, 0.5405], ["Hf", 0.6259, 0.5755, 0.1253], ["Hf", 0.2068, 0.546, 0.3632], ["Hf", 0.1608, 0.4125, 0.0556], ["Al", 0.4856, 0.7598, 0.0371], ["O", 0.654, 0.1574, 0.4728], ["O", 0.6489, 0.1898, 0.9675], ["O", 0.6463, 0.6829, 0.7455], ["O", 0.8428, 0.2596, 0.8789], ["Al", 0.601, 0.2984, 0.5708], ["O", 0.3706, 0.2408, 0.7661], ["O", 0.245, 0.8683, 0.8156], ["Hf", 0.1579, 0.6948, 0.8773], ["Hf", 0.3008, 0.0683, 0.4599], ["O", 0.1686, 0.9428, 0.4722]]}, "structure_after_r2scan": {"lattice_angstrom": [[11.753, -0.069, -0.06], [-0.069, 11.602, 0.01], [-0.06, 0.01, 11.539]], "sites_fractional": [["Al", 0.44, 0.937, 0.2365], ["O", 0.5614, 0.1755, 0.6535], ["O", 0.7965, 0.3278, 0.3095], ["O", 0.8695, 0.4377, 0.0198], ["O", 0.0288, 0.8275, 0.885], ["O", 0.365, 0.2069, 0.3824], ["Hf", 0.5307, 0.5191, 0.4592], ["Al", 0.6546, 0.375, 0.2713], ["O", 0.9841, 0.5636, 0.2559], ["Hf", 0.2574, 0.8197, 0.3657], ["O", 0.2871, 0.7161, 0.0012], ["O", 0.791, 0.0842, 0.3169], ["Hf", 0.2139, 0.8766, 0.6421], ["Hf", 0.7133, 0.1258, 0.1714], ["O", 0.2541, 0.4876, 0.1947], ["O", 0.2944, 0.388, 0.9678], ["O", 0.7522, 0.2969, 0.5943], ["Hf", 0.526, 0.1833, 0.8238], ["O", 0.6782, 0.0444, 0.7844], ["O", 0.1511, 0.1395, 0.7968], ["Hf", 0.5772, 0.5233, 0.7792], ["Al", 0.9354, 0.2998, 0.0293], ["O", 0.5518, 0.0352, 0.2404], ["O", 0.5559, 0.3512, 0.8516], ["Al", 0.2512, 0.1776, 0.6903], ["Hf", 0.6336, 0.845, 0.7995], ["O", 0.185, 0.1757, 0.5378], ["O", 0.6727, 0.4076, 0.1178], ["O", 0.1215, 0.3867, 0.3666], ["O", 0.0251, 0.3353, 0.1559], ["O", 0.3039, 0.977, 0.2981], ["O", 0.9532, 0.0769, 0.8748], ["O", 0.8059, 0.8516, 0.2559], ["O", 0.9847, 0.4073, 0.7013], ["Hf", 0.0965, 0.9887, 0.8647], ["Hf", 0.506, 0.8442, 0.4895], ["O", 0.4709, 0.021, 0.4659], ["O", 0.6831, 0.8948, 0.4692], ["O", 0.5996, 0.5181, 0.2948], ["Hf", 0.9333, 0.5985, 0.0509], ["Hf", 0.5222, 0.1649, 0.3586], ["O", 0.0675, 0.9598, 0.6748], ["Hf", 0.7091, 0.3696, 0.9473], ["O", 0.5384, 0.4288, 0.6174], ["O", 0.9608, 0.7618, 0.1286], ["O", 0.4185, 0.8807, 0.0994], ["Hf", 0.8242, 0.4492, 0.6356], ["Al", 0.3064, 0.6227, 0.1275], ["O", 0.1127, 0.7173, 0.3917], ["O", 0.1334, 0.7272, 0.693], ["Al", 0.8029, 0.9428, 0.3786], ["Hf", 0.9509, 0.7451, 0.3104], ["Hf", 0.0653, 0.5669, 0.682], ["Hf", 0.6693, 0.0352, 0.6021], ["O", 0.446, 0.8177, 0.33], ["Hf", 0.8308, 0.2168, 0.4535], ["O", 0.2009, 0.9973, 0.998], ["O", 0.7369, 0.9902, 0.0704], ["Hf", 0.8897, 0.7535, 0.8095], ["Hf", 0.7459, 0.7074, 0.5589], ["Hf", 0.7877, 0.0793, 0.9226], ["O", 0.6258, 0.5373, 0.9501], ["Hf", 0.0082, 0.245, 0.7925], ["O", 0.9819, 0.1966, 0.6259], ["O", 0.9937, 0.181, 0.4117], ["O", 0.3049, 0.0345, 0.6415], ["O", 0.557, 0.9038, 0.6549], ["O", 0.924, 0.3844, 0.4811], ["O", 0.5727, 0.3426, 0.4191], ["O", 0.266, 0.6913, 0.2538], ["O", 0.4361, 0.0641, 0.9032], ["O", 0.8225, 0.6873, 0.9514], ["O", 0.7838, 0.8834, 0.8988], ["O", 0.4908, 0.8187, 0.8946], ["O", 0.9973, 0.6185, 0.8563], ["O", 0.1849, 0.3282, 0.6911], ["Hf", 0.3097, 0.4101, 0.8022], ["O", 0.4138, 0.5404, 0.7854], ["O", 0.1346, 0.5114, 0.5371], ["Hf", 0.9622, 0.4033, 0.3008], ["Hf", 0.7869, 0.8139, 0.085], ["O", 0.19, 0.541, 0.8014], ["O", 0.8911, 0.6284, 0.6591], ["O", 0.8466, 0.1877, 0.0828], ["O", 0.7879, 0.6311, 0.1554], ["O", 0.596, 0.2419, 0.2227], ["O", 0.6254, 0.7581, 0.078], ["O", 0.7877, 0.8342, 0.6812], ["O", 0.0634, 0.3142, 0.9457], ["O", 0.9493, 0.9122, 0.4126], ["O", 0.4553, 0.6246, 0.1078], ["O", 0.8431, 0.6968, 0.4267], ["O", 0.1126, 0.5704, 0.032], ["O", 0.5705, 0.6866, 0.5059], ["Hf", 0.3467, 0.9346, 0.9483], ["Hf", 0.0159, 0.0392, 0.5209], ["O", 0.3332, 0.8089, 0.5261], ["O", 0.363, 0.5368, 0.4293], ["O", 0.8344, 0.0529, 0.5427], ["O", 0.7436, 0.4498, 0.7829], ["Hf", 0.085, 0.3252, 0.5365], ["O", 0.7148, 0.5344, 0.5372], ["Hf", 0.6288, 0.5771, 0.1229], ["Hf", 0.2067, 0.5471, 0.3664], ["Hf", 0.163, 0.4111, 0.065], ["Al", 0.4818, 0.7572, 0.0355], ["O", 0.6556, 0.155, 0.4703], ["O", 0.6535, 0.1911, 0.9637], ["O", 0.6431, 0.6833, 0.742], ["O", 0.8501, 0.2616, 0.8779], ["Al", 0.6029, 0.2971, 0.569], ["O", 0.3711, 0.2464, 0.7599], ["O", 0.2453, 0.869, 0.8172], ["Hf", 0.1587, 0.6958, 0.8841], ["Hf", 0.3018, 0.0712, 0.46], ["O", 0.1666, 0.9463, 0.4706]]}, "run_times": ["r²SCAN and HSE06 on the channel's crystal in our DFT code (4 atoms): 11 s on 16 vCPUs (Intel Xeon).", "melt, quench and vibrations of the glass with PET-MAD, 6 runs (116 atoms): 1,861 to 2,797 s each on 4 vCPUs (AMD EPYC).", "r²SCAN relaxation of the glass in our DFT code, 6 runs (116 atoms): 190 to 754 s each on 16 vCPUs (AMD EPYC, Intel Xeon).", "levels of the glass in our DFT code, once with HSE06 and twice with dielectric-dependent PBE0, 6 runs (116 atoms): 586 to 992 s each on 16 vCPUs (AMD EPYC, Intel Xeon).", "melt and quench of the insulator on the channel with PET-MAD, 10 runs (293 atoms): 662 to 1,706 s each on 16 vCPUs (AMD EPYC, Intel Xeon).", "r²SCAN relaxation of the stack in our DFT code, 10 runs (383 atoms): 480 to 2,943 s each on 16 vCPUs (AMD EPYC, Intel Xeon)."]}